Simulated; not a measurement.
{"formula": "BaMg(SeO4)2", "space_group": "R-3", "property": "infrared spectrum", "method": {"name": "r²SCAN, from the harmonic vibrations at Γ and the Born charges", "program": "dft", "known_error": "In our tests of r²SCAN on 200 measured infrared and Raman lines of 41 crystals, half of the frequencies were within 1.6% and nine in ten within 7%, soft ones worst, but no intensity was compared with a measurement."}, "notes": ["By symmetry, the optical modes are 5Ag + 5Eg, seen in Raman spectra alone; and 6Au + 6Eu, seen in infrared spectra alone.", "Only a few kinds of bond are examined in naming a mode's motion, so it may also stretch others.", "The lines are at their harmonic, transverse frequencies. Stability away from Γ wasn't calculated. Intensities are areas, averaged over directions and for a mole of the formula as it's written. A relative one has the largest as 100, and is null where symmetry forbids the line. Brackets give the direction of the field that is absorbed. Only the main shares of the kinetic energy are given.", "The remaining notes are on the crystal's structure and ground state.", "The gap in r²SCAN is typically 20 to 30% too narrow, by our tests."], "structure": {"cell": {"a": 5.044, "c": 22.519}, "sites": [["Ba", "3a", 0, 0, 0], ["Mg", "3b", 0, 0, 0.5], ["Se", "6c", 0, 0, 0.2417], ["O", "6c", 0, 0, 0.3151], ["O", "18f", 0.0129, 0.3612, 0.8882]], "relaxed_in": "r²SCAN", "starting_structure": "a calculated one from the Alexandria database"}, "values": {"infrared_active_lines": 12, "strongest_line_cm-1": 877, "its_intensity_km_per_mol": 1761, "total_intensity_km_per_mol": 5066, "highest_polar_longitudinal_frequency_cm-1": 934, "lines": [{"frequency_cm-1": 88, "symmetry": "Eu (⊥ c)", "relative_intensity": 7, "raman_active": false, "kinetic_energy": "Ba 64%, O 19%"}, {"frequency_cm-1": 94, "symmetry": "Au (∥ c)", "relative_intensity": 6, "raman_active": false, "kinetic_energy": "Ba 68%, O 16%, Se 16%"}, {"frequency_cm-1": 124, "symmetry": "Eg", "relative_intensity": null, "raman_active": true, "kinetic_energy": "Se 51%, O 49%", "motion": "shifts SeO₄ groups"}, {"frequency_cm-1": 129, "symmetry": "Eu (⊥ c)", "relative_intensity": 3, "raman_active": false, "kinetic_energy": "O 93%", "motion": "turns SeO₄ groups"}, {"frequency_cm-1": 145, "symmetry": "Ag", "relative_intensity": null, "raman_active": true, "kinetic_energy": "Se 64%, O 36%", "motion": "shifts SeO₄ groups"}, {"frequency_cm-1": 192, "symmetry": "Eg", "relative_intensity": null, "raman_active": true, "kinetic_energy": "O 93%", "motion": "turns SeO₄ groups"}, {"frequency_cm-1": 221, "symmetry": "Au (∥ c)", "relative_intensity": 2, "raman_active": false, "kinetic_energy": "O 85%", "motion": "turns SeO₄ groups"}, {"frequency_cm-1": 269, "symmetry": "Ag", "relative_intensity": null, "raman_active": true, "kinetic_energy": "O 97%", "motion": "turns SeO₄ groups"}, {"frequency_cm-1": 284, "symmetry": "Eu (⊥ c)", "relative_intensity": 33, "raman_active": false, "kinetic_energy": "Mg 68%, O 29%"}, {"frequency_cm-1": 344, "symmetry": "Au (∥ c)", "relative_intensity": 0, "raman_active": false, "kinetic_energy": "Mg 60%, O 23%, Se 16%", "motion": "stretches Mg–O"}, {"frequency_cm-1": 348, "symmetry": "Eu (⊥ c)", "relative_intensity": 13, "raman_active": false, "kinetic_energy": "O 82%", "motion": "bends SeO₄ groups"}, {"frequency_cm-1": 367, "symmetry": "Eg", "relative_intensity": null, "raman_active": true, "kinetic_energy": "O 98%", "motion": "bends SeO₄ groups"}, {"frequency_cm-1": 400, "symmetry": "Au (∥ c)", "relative_intensity": 38, "raman_active": false, "kinetic_energy": "O 67%, Mg 19%", "motion": "bends SeO₄ groups"}, {"frequency_cm-1": 434, "symmetry": "Ag", "relative_intensity": null, "raman_active": true, "kinetic_energy": "O 90%", "motion": "bends SeO₄ groups"}, {"frequency_cm-1": 441, "symmetry": "Eg", "relative_intensity": null, "raman_active": true, "kinetic_energy": "O 80%, Se 20%", "motion": "bends SeO₄ groups"}, {"frequency_cm-1": 449, "symmetry": "Eu (⊥ c)", "relative_intensity": 40, "raman_active": false, "kinetic_energy": "O 69%, Se 21%", "motion": "bends SeO₄ groups"}, {"frequency_cm-1": 847, "symmetry": "Au (∥ c)", "relative_intensity": 40, "raman_active": false, "kinetic_energy": "O 81%, Se 19%", "motion": "stretches Se–O antisymmetrically"}, {"frequency_cm-1": 854, "symmetry": "Ag", "relative_intensity": null, "raman_active": true, "kinetic_energy": "O 99%", "motion": "stretches Se–O symmetrically"}, {"frequency_cm-1": 857, "symmetry": "Au (∥ c)", "relative_intensity": 6, "raman_active": false, "kinetic_energy": "O 99%", "motion": "stretches Se–O symmetrically"}, {"frequency_cm-1": 871, "symmetry": "Eg", "relative_intensity": null, "raman_active": true, "kinetic_energy": "O 80%, Se 20%", "motion": "stretches Se–O antisymmetrically"}, {"frequency_cm-1": 877, "symmetry": "Eu (⊥ c)", "relative_intensity": 100, "raman_active": false, "kinetic_energy": "O 80%, Se 19%", "motion": "stretches Se–O antisymmetrically"}, {"frequency_cm-1": 897, "symmetry": "Ag", "relative_intensity": null, "raman_active": true, "kinetic_energy": "O 79%, Se 21%", "motion": "stretches Se–O antisymmetrically"}]}, "ground_state": {"method": "r²SCAN", "program": "dft", "energy_above_hull_meV_per_atom": 18, "magnetic_order": "none"}, "notes_on_the_results": {"notes": ["The Born charges, as means over directions and each element's atoms, are 2.64 for Ba, 2.44 for Mg, 3.31 for Se and −1.46 for O. A line's dipole needn't follow from the mean Born charges, since their principal values run from −2.09 to −1.01 for O."]}, "run_times": {"this_property": ["r²SCAN DFPT Γ-point phonons, permittivity and Born charges with their ground state (12 atoms, 64 k-points, further k-points of its own for the field's response): 45 s on 16 vCPUs (Intel Xeon)."]}}